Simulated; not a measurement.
{"formula": "Sr3TeS2", "space_group": "Immm", "property": "point defect", "of": {"defect": "Te vacancy"}, "method": {"name": "r²SCAN+rVV10 supercell at one k-point, searched from several starting structures in PBEsol, corrected for its size, and set against HSE06's band edges", "program": "VASP 6.6.1, with our DFT code for the band edges and the permittivity, and pydefect 0.10.1 for the correction", "known_error": "Seven anion vacancies' levels were 0.6 eV from measured ones on average; formation energies were 0.5 eV off for Schottky and Frenkel pairs, nearly all in halides, and a like calculation of neutral oxygen vacancies was 0.8 eV off."}, "notes": ["Charges from +2 to 0 were calculated, in a supercell of 48 atoms whose images lie 10.8 Å apart. There, at one mean-value k-point, away from Γ, VASP relaxed six defect structures with PBEsol, and then, with r²SCAN+rVV10, the best at each charge that the defect held. A relaxation stops, often at its first step in the second functional, once it is predicted to gain under 4 meV more in the first or 8 meV in the second, and that gain is counted. One that runs out of steps may have up to 50 meV left. The size correction (after Kumagai and Oba) uses a static permittivity of 10.6 to 14.2 by axis.", "The remaining notes are on the crystal's structure and ground state.", "The gap in r²SCAN+rVV10 is typically 20 to 30% too narrow, by our tests.", "With spin–orbit coupling a gap in r²SCAN+rVV10 is usually too narrow, so it needn't be nearer the real one than the gap without."], "caution": "Some of these results are doubtful; see the notes after them.", "structure": {"cell": {"a": 4.384, "b": 6.296, "c": 13.246}, "sites": [["Sr", "2a", 0, 0, 0], ["Sr", "4i", 0, 0, 0.3176], ["Te", "2d", 0.5, 0, 0.5], ["S", "4j", 0.5, 0, 0.165]], "relaxed_in": "r²SCAN+rVV10", "starting_structure": "a calculated one from the Alexandria database"}, "values": {"host_band_gap_eV": 2.65, "stable_charges": [2, 1, 0], "further_charges_may_be_stable": true, "transition_levels": [{"charges": "+2/+1", "above_valence_band_eV": 0.99, "below_conduction_band_eV": 1.66}, {"charges": "+1/0", "above_valence_band_eV": 2.17, "below_conduction_band_eV": 0.47}], "formation_energy_with_fermi_level_at_valence_band_top_eV": {"+2": -3.0, "+1": -2.02, "0": 0.16}, "formation_energy_with_fermi_level_in_mid_gap_eV": -0.69, "growth_for_these_energies": {"favours_the_defect": "most", "chemical_potentials_from_elements_at_0_K_eV": {"Te": -4.08}, "in_equilibrium_with": ["the phases into which the crystal would decompose, in its place", "elemental Sr", "solid SrTe from the Materials Project"]}, "opposite_growth": {"chemical_potentials_from_elements_at_0_K_eV": {"Te": 0.0}, "in_equilibrium_with": ["the phases into which the crystal would decompose, in its place", "elemental Te"], "adds_to_formation_energy_eV": 4.08}, "unpaired_electrons": {"+2": 0, "+1": 1, "0": 0}, "capture_of_a_carrier": {"charge_before": 2, "captures": "electron", "zero_phonon_line_eV": 1.66, "relaxation_energy_eV": 0.46, "mean_phonon_energy_meV": 22, "huang_rhys_factor": 20.9, "classical_barrier_to_nonradiative_capture_eV": 0.76, "emission_peak_if_radiative_eV": 1.19, "emission_width_at_300_K_eV": 0.38}}, "ground_state": {"method": "r²SCAN+rVV10", "program": "our DFT code", "energy_above_hull_meV_per_atom": 55, "magnetic_order": "none"}, "notes_on_the_results": {"notes": ["Aligned by the mean electrostatic potential, HSE06's valence-band top lies 0.30 eV below r²SCAN+rVV10's, and its conduction-band bottom 0.19 eV above r²SCAN+rVV10's, whose gap is 2.16 eV with the supercell's settings. These values leave out spin–orbit coupling, which narrows the ground state's gap by 0.10 eV. Unless it is said below, a deep level stays put while those edges move, so its depth changes by that edge's shift.", "At a charge of +2, its 6 nearest Sr (at first 3.15 to 3.26 Å away) move about 0.1 Å outwards. At a charge of +1, with one unpaired electron and 68% of the atoms' spin on six Sr and two Te, its 6 nearest Sr (at first 3.15 to 3.26 Å away) move by under 0.05 Å on average. At a charge of 0, its 6 nearest Sr (at first 3.15 to 3.26 Å away) move about 0.1 Å inwards.", "These energies put the crystal 55 meV per atom above its competing phases of other formulas, so it is taken as level with them, which narrows the chemical potentials' range or fixes them.", "At a charge of +2 the defect can capture an electron from the conduction-band bottom, which frees 1.66 eV. The atoms then move, by 3.1 amu^½ Å in mass-weighted distance, and give 0.46 eV to phonons, so the emission peaks at 1.19 eV. Of that relaxation, 0.23 eV is the correction for the cell's size, mostly for the ions' polarisation beyond it. The motion and its forces are only those within the cell. By the forces that set off that motion, the phonons' mean energy is 22 meV, and so the Huang–Rhys factor is 21. That makes the band 0.24 eV wide at half its height in the cold, and 0.38 eV at 300 K. The two states' parabolas cross 0.76 eV up, which is the classical barrier to capture without light. Any error in HSE06's gap passes into these energies. Stiff modes rule the phonons' mean energy, so the Huang–Rhys factor is a lower bound. In our tests in GaN, this method's emission peaks were 0.15 to 0.9 eV too low.", "No run was made at a negative charge, since the search stops where PBEsol shows no level of the defect's own for more electrons, so such a state isn't ruled out.", "With the Fermi level less than 2.02 eV above the valence-band top its energy is below zero, so it would form until it had pushed the Fermi level back. No growth is in equilibrium with so unstable a crystal. Its own atoms' chemical potentials are on average 0.06 eV higher than those that are used, and one element's may be many times that, which would shift the formation energies, but not the levels.", "HSE06 often makes so wide a gap too narrow, by a few tenths of an eV or, in the widest, by over 2 eV, so levels may lie further from one edge or both than is given, and one just inside the true gap may be missed. The edges' error also passes into the formation energies of charged states, and of those with a shallow or localised carrier."]}, "run_times": {"this_property": ["Our DFT code, r²SCAN single point, 2 runs (6 atoms): 6 s (48 k-points) and 10 s (192 k-points) on 4 vCPUs (AMD EPYC).", "Our DFT code, r²SCAN single point with band energies, 3 runs (6 atoms): from 8 s (48 k-points, bands at 24 k-points) to 13 s (48 k-points, bands at 78 k-points) on 4 vCPUs, summing to 31 s.", "Our DFT code, HSE06 single point with band energies (6 atoms, 48 k-points, bands at 2 k-points): 45 s on 16 vCPUs (Intel Xeon).", "Our DFT code, r²SCAN DFPT Γ-point phonons, permittivity and Born charges with their ground state (6 atoms, 72 k-points, further k-points of its own for the field's response): 37 s on 16 vCPUs (Intel Xeon).", "pydefect, finite-size charge corrections, 8 runs: 1 to 2 s each on 4 vCPUs, summing to 12 s.", "Its runs, timed or not, include those on the perfect crystal, and any on an element, but not those behind its hull of competing phases."]}}